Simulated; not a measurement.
{"formula": "Ag3VSeS3", "space_group": "R3m", "property": "large polarons", "method": {"name": "r²SCAN+rVV10, by Fröhlich's model and Feynman's solution of it, from the band masses, the Born charges and the vibrations at Γ, with the response to a field in r²SCAN", "program": "dft", "known_error": "In our tests on six simple semiconductors and halides, the electrons' coupling lay within 20% of the value that follows from measurements in five (listed by Devreese, arXiv:cond-mat/0004497) and was half of it in CuCl (whose measured phonon we took from memory), and holes, edges of d or f bands and compounds of Pb, Bi or Po weren't tested."}, "notes": ["Spin–orbit coupling is left out. Where an edge is made of the levels of Se, other than s levels, it can change that carrier's mass severalfold, and the other values change with the mass.", "Masses are in electron masses, at the polar phonons' energy from each band edge, and α is the Fröhlich coupling. The model leaves out short-range forces, which can trap a carrier whatever its α.", "Here k is in the reciprocal vectors of the cell that is given.", "The remaining notes are on the crystal's structure and ground state.", "r²SCAN+rVV10 puts Cu's and Ag's filled d levels too high, so such a compound's gap is typically 0.6 to 1.1 eV too narrow, and can close."], "caution": "Some of these results are doubtful; see the notes after them.", "structure": {"cell": {"a": 8.577, "c": 9.94}, "sites": [["Ag", "9b", 0.1675, 0.8325, 0], ["V", "3a", 0, 0, 0.1646], ["Se", "3a", 0, 0, 0.4075], ["S", "9b", 0.1921, 0.8079, 0.7553]], "relaxed_in": "r²SCAN+rVV10", "starting_structure": "a calculated one from the Open Quantum Materials Database"}, "values": {"electron_frohlich_coupling": null, "electron_polaron_binding_meV": null, "electron_polaron_mass_m_e": null, "hole_frohlich_coupling": 0.272, "hole_polaron_binding_meV": 8.6, "hole_polaron_mass_m_e": 0.83, "mean_longitudinal_polar_phonon_meV": 32}, "ground_state": {"method": "r²SCAN+rVV10", "program": "dft", "energy_above_hull_meV_per_atom": 81, "magnetic_order": "none"}, "notes_on_the_results": {"notes": ["ε∞ is 5.69 and ε₀ is 6.19, and 1/ε∞ − 1/ε₀, as a mean over directions, is 0.0141. The longitudinal polar modes that screen most lie between 16 and 50 meV. One mean stands for them only roughly.", "Electrons, at Γ: the conductivity mass is 4.9, and α uses ⟨√m⟩² = 5.2, over 2 bands. Summed over the polar modes, α is 0.70, and with a mean phonon of 32 meV the length √(ħ/2mω) is 4.8 Å. The polaron is bound by 22.1 meV, and its mass is 5.6. So heavy a carrier, with so short a length, may really be a small polaron, which this model doesn't describe. None of these numbers for the electrons counts as a value, since in r²SCAN+rVV10 another valley at the zone-boundary point k = (0.5, 0, 0.5), or a flat stretch of the band, lies within 0.05 eV of their edge, and the model leaves that out.", "Holes, at the zone-boundary point k = (0, 1, 0.5): the conductivity mass is 0.79, and α uses ⟨√m⟩² = 0.79, over 2 bands. Summed over the polar modes, α is 0.27, and with a mean phonon of 32 meV the length √(ħ/2mω) is 12.3 Å. The polaron is bound by 8.6 meV, and its mass is 0.83. By direction and band, the masses run from about 0.51 to 1.7 or more, so one mass stands for them only roughly.", "With so narrow a calculated gap, ε∞ and a light band's mass can be far off, and the polarons' values with them."]}, "run_times": {"this_property": ["r²SCAN+rVV10 finite-difference Γ-point phonons with their ground state (8 atoms, 112 k-points): 1.7 min on 16 vCPUs (Intel Xeon).", "r²SCAN DFPT permittivity and Born charges with their ground state (8 atoms, 112 k-points, further k-points of its own for the field's response): 21 s on 16 vCPUs (AMD EPYC).", "r²SCAN+rVV10 single point with band energies, 5 runs (8 atoms, 112 k-points): from 12 s (bands at 18 k-points) to 42 s (bands at 56 k-points) on 4 vCPUs (Intel Xeon), summing to 2.1 min.", "Together these used 41 vCPU-minutes."]}}